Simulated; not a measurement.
{"material": "amorphous As₃₂Ge₁₉S₂₈Te₂₁", "family": "infrared chalcogenide glasses", "design": {"base": "As", "second": "S", "second_percent": 28, "third": "Ge", "third_percent": 19, "fourth": "Te", "fourth_percent": 21}, "nominal_atomic_percent": {"As": 32.0, "Ge": 19.0, "S": 28.0, "Te": 21.0}, "method": "One cell of this glass, which learned potentials quenched from the melt and DFT then relaxed. One cell's values scatter about the glass's. The melts were cooled under a load, which was chosen to bring six trial glasses near their measured densities. So fast a quench leaves more disorder than a real glass has, and the composition may really crystallise or unmix. VASP then calculated the cells in r²SCAN+rVV10 at one k-point, without spin. A cell counts as relaxed if no force is over 0.15 eV/Å. A learned potential proposes how the ions follow a strain or a field, and directions in which it slides are pinned. That can leave one cell's modulus a fifth too high. The moduli are Voigt's averages, an upper bound. Neighbours are counted within 0.4 Å of the sum of their covalent radii but not across four-membered rings, and their means are over the atoms. The mean bond length averages each kind of bond's median. The formation energy is from the elements' crystals and molecules, whose runs had their own cutoff and k-meshes, with no correction. The electrons' responses are plain r²SCAN's. The spectrum is of independent electrons on a finer mesh, with the empty bands raised by HSE06's shift. Tauc's line is fitted where α is 100,000 to 400,000 per cm. The index is at 1550 nm, from that spectrum alone. The index leaves out the defects' absorption, below the Tauc gap or under 0.25 eV in r²SCAN. A nearly gapless cell's index can be a fifth from the others'.", "check_against_measurements": {"summary": "Against measurements on chalcogenide films and glasses, this method's mean error, and its root-mean-square error in a change, were: density 3% low and 4% (32 cases, and 1 with no value); Young's modulus 14% low and 20% (32 cases); index 7% high and 11% (18 cases); dielectric constant κ 4% high and 24% (8 cases, and 2 with no value); Tauc gap 22% low and 29% (27 cases). Over amorphous materials of all sorts, they were 1% high and 2% for 50 bond lengths, and 1% high and 13% for 53 coordination numbers. Between like materials the Tauc gap did no better than predicting no change. There were too few cases to judge dielectric constant κ. No formation energy or thermal conductivity was compared.", "properties": {"density": {"bar": "met", "least_change_taken_as_resolved": "10%"}, "Young's modulus": {"bar": "missed, with an error in a change of 20%, against a bar of 13% and 44% for predicting no change", "least_change_taken_as_resolved": "22%"}, "refractive index": {"bar": "missed, with an error in a change of 11%, against a bar of 3.5% and 22% for predicting no change", "least_change_taken_as_resolved": "13%"}, "mean bond length": {"bar": "missed, with an error in a change of 2.7% among films, against a bar of 2% and 22% for predicting no change", "least_change_taken_as_resolved": "4%"}, "mean coordination number": {"bar": "missed, with an error in a change of 13% (15% among films), against a bar of 10% and 69% for predicting no change", "least_change_taken_as_resolved": "17%"}}, "failed": {"Tauc gap, between like materials": "an error in a change of 29%, against a bar of 9% and 24% for predicting no change"}}, "atoms_in_the_cell": {"As": 32, "Ge": 19, "S": 28, "Te": 21}, "density_g_per_cm3": 4.24, "youngs_modulus_gpa": 22.879, "mean_coordination": 2.72, "mean_bond_length_angstrom": 2.44, "formation_energy_ev_per_atom": -0.059, "bulk_modulus_gpa": 17.045, "shear_modulus_gpa": 8.963, "failures": [], "structure_from_the_learned_potential": {"cubic_cell_side_angstrom": 14.176, "positions_angstrom": {"As": [[2.081, 10.048, 10.202], [4.26, 0.013, 2.681], [11.781, 11.622, 2.459], [13.792, 11.484, 13.813], [8.343, 10.702, 0.482], [8.118, 12.722, 3.338], [5.064, 12.065, 1.744], [10.518, 13.132, 3.89], [2.216, 10.817, 12.53], [9.909, 11.392, 12.93], [5.176, 1.005, 4.757], [14.022, 12.74, 11.631], [4.139, 13.704, 6.402], [6.628, 4.688, 4.363], [10.289, 5.115, 2.672], [13.663, 0.864, 12.416], [12.225, 3.473, 2.393], [6.005, 2.793, 7.509], [5.98, 12.042, 6.762], [9.938, 6.653, 9.857], [5.299, 11.711, 9.158], [4.141, 8.68, 10.601], [11.571, 6.769, 11.724], [8.085, 5.81, 6.014], [8.376, 3.491, 3.021], [8.584, 13.203, 11.83], [10.15, 9.072, 9.246], [11.62, 12.521, 0.19], [2.328, 2.433, 13.193], [12.038, 0.801, 0.138], [5.77, 4.706, 9.076], [2.573, 11.603, 4.29]], "Ge": [[5.856, 1.013, 1.203], [10.125, 7.153, 13.664], [1.17, 3.894, 0.71], [0.572, 11.407, 6.991], [10.092, 9.926, 1.965], [11.57, 1.141, 11.174], [9.221, 3.823, 6.905], [2.704, 9.324, 5.202], [0.044, 0.889, 7.046], [0.46, 8.241, 10.552], [4.646, 3.318, 13.259], [12.194, 8.725, 7.845], [0.965, 3.064, 4.134], [2.659, 5.996, 3.513], [2.884, 5.36, 11.248], [12.286, 2.833, 8.187], [10.096, 9.768, 5.501], [7.457, 0.168, 5.064], [4.683, 7.411, 3.403]], "S": [[6.709, 6.289, 7.711], [2.079, 12.964, 11.825], [0.346, 11.655, 4.777], [0.777, 0.97, 4.962], [2.282, 10.007, 7.317], [4.719, 5.437, 12.552], [2.011, 3.29, 11.173], [4.752, 8.474, 5.395], [1.292, 2.183, 2.133], [11.81, 8.345, 5.661], [5.293, 9.466, 8.819], [11.454, 3.18, 10.205], [11.371, 4.46, 6.979], [1.052, 13.362, 8.085], [0.345, 2.835, 8.106], [11.979, 0.79, 7.295], [6.656, 6.455, 2.963], [13.406, 4.456, 4.087], [2.439, 5.627, 1.317], [5.621, 3.238, 1.104], [8.843, 9.348, 3.739], [4.481, 8.722, 1.673], [10.323, 1.525, 13.012], [10.926, 11.868, 5.689], [7.705, 13.47, 7.092], [13.138, 4.445, 0.523], [12.98, 10.829, 8.197], [2.732, 4.182, 4.882]], "Te": [[11.758, 8.075, 1.273], [0.851, 13.105, 1.234], [4.838, 10.449, 12.464], [9.367, 4.792, 0.253], [4.346, 1.087, 8.528], [3.3, 5.826, 8.736], [10.381, 13.39, 9.925], [8.403, 0.323, 1.45], [2.718, 10.785, 1.737], [8.24, 2.688, 8.979], [7.741, 6.335, 11.188], [7.616, 11.203, 10.391], [13.928, 6.89, 8.448], [5.193, 13.769, 13.349], [9.42, 2.026, 4.95], [0.883, 7.725, 4.274], [8.378, 9.255, 7.307], [12.444, 9.234, 11.52], [7.833, 8.365, 13.36], [1.279, 6.893, 12.587], [5.964, 1.848, 11.631]]}}, "structure_relaxed_by_dft": {"cubic_cell_side_angstrom": 14.228, "positions_angstrom": {"As": [[2.098, 10.101, 10.271], [4.233, 0.025, 2.713], [11.825, 11.672, 2.461], [13.798, 11.567, 13.941], [8.351, 10.795, 0.623], [8.093, 12.737, 3.264], [5.019, 12.082, 1.854], [10.497, 13.157, 3.864], [2.242, 10.785, 12.638], [9.874, 11.315, 13.063], [5.177, 1.042, 4.778], [14.073, 12.752, 11.724], [4.137, 13.758, 6.382], [6.666, 4.709, 4.464], [10.301, 5.197, 2.628], [13.735, 0.875, 12.372], [12.22, 3.515, 2.406], [6.03, 2.778, 7.47], [6.026, 12.096, 6.736], [10.063, 6.595, 9.813], [5.321, 11.792, 9.138], [4.167, 8.746, 10.58], [11.683, 6.721, 11.709], [8.157, 5.826, 6.083], [8.396, 3.539, 3.078], [8.598, 13.155, 11.911], [10.222, 9.043, 9.296], [11.637, 12.647, 0.197], [2.339, 2.464, 13.279], [12.242, 0.868, 0.146], [5.747, 4.686, 9.049], [2.557, 11.715, 4.341]], "Ge": [[5.857, 1.032, 1.234], [10.203, 7.2, 13.627], [1.14, 3.907, 0.737], [0.56, 11.454, 7.06], [10.147, 9.949, 1.968], [11.583, 1.13, 11.252], [9.26, 3.807, 6.961], [2.68, 9.383, 5.219], [0.056, 0.875, 7.088], [0.486, 8.264, 10.539], [4.676, 3.338, 13.328], [12.275, 8.779, 7.87], [0.91, 3.081, 4.164], [2.661, 6.028, 3.514], [2.916, 5.357, 11.286], [12.308, 2.805, 8.217], [10.149, 9.793, 5.529], [7.487, 0.167, 5.034], [4.681, 7.451, 3.389]], "S": [[6.808, 6.313, 7.808], [2.089, 12.953, 11.946], [0.322, 11.741, 4.854], [0.789, 0.98, 4.998], [2.22, 9.986, 7.358], [4.762, 5.448, 12.579], [2.032, 3.285, 11.24], [4.706, 8.478, 5.413], [1.231, 2.181, 2.155], [11.911, 8.42, 5.685], [5.329, 9.538, 8.795], [11.433, 3.145, 10.229], [11.41, 4.462, 7.032], [1.073, 13.408, 8.154], [0.322, 2.827, 8.15], [12.033, 0.754, 7.328], [6.652, 6.456, 3.024], [13.392, 4.468, 4.12], [2.523, 5.559, 1.323], [5.609, 3.263, 1.149], [8.932, 9.309, 3.758], [4.443, 8.718, 1.653], [10.469, 1.603, 13.159], [10.892, 11.927, 5.693], [7.693, 13.564, 7.115], [13.178, 4.503, 0.552], [13.005, 10.907, 8.263], [2.687, 4.218, 4.886]], "Te": [[11.836, 8.133, 1.197], [0.915, 13.196, 1.231], [4.854, 10.513, 12.453], [9.312, 4.908, 0.21], [4.358, 1.086, 8.506], [3.306, 5.841, 8.764], [10.437, 13.375, 10.035], [8.446, 0.416, 1.51], [2.635, 10.908, 1.821], [8.232, 2.637, 9.004], [7.887, 6.274, 11.225], [7.598, 11.225, 10.38], [14.022, 6.929, 8.412], [5.223, 13.825, 13.424], [9.474, 2.04, 4.953], [0.877, 7.795, 4.202], [8.426, 9.252, 7.323], [12.495, 9.207, 11.543], [8.072, 8.591, 13.014], [1.296, 6.906, 12.582], [6.113, 1.851, 11.801]]}}, "run_times": ["melt and quench on a learned NEP in LAMMPS, and an anneal on PET-MAD-S 1.6, 6 runs (100 atoms): 968 to 1,275 s each on 4 vCPUs (AMD EPYC).", "r²SCAN+rVV10 relaxation in VASP, 6 runs (100 atoms): 389 to 1,503 s each on 16 vCPUs (AMD EPYC).", "r²SCAN response to a field in VASP, 3 runs (100 atoms): 2,309 to 3,172 s each on 16 vCPUs (AMD EPYC).", "r²SCAN+rVV10 force constants in VASP, 3 runs (100 atoms): 605 to 731 s each on 16 vCPUs (AMD EPYC).", "r²SCAN+rVV10 elastic constants in VASP, 6 runs (100 atoms): 812 to 1,307 s each on 16 vCPUs (AMD EPYC).", "HSE06 levels in VASP, 4 runs (100 atoms): 148 to 1,420 s each on 16 vCPUs (AMD EPYC).", "r²SCAN optical spectrum in VASP, 4 runs (100 atoms): 679 to 999 s each on 16 vCPUs (AMD EPYC).", "r²SCAN response to a field in VASP, with no result: 104 s on 16 vCPUs (AMD EPYC)."]}